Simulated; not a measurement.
{"fragment": "Al(N(CH3)2)2F", "formula": "AlC4H12N2F", "face": "RuAl(100)", "about": "Part of a network of reactions for the thermal atomic layer deposition of RuAl on itself. The slab was cut from the crystal at rev-vdW-DF2's lattice (a = 2.993 Å), and is 8.8 Å thick, with its lowest 57% of atoms held and Al outermost. In rev-vdW-DF2 it had the lowest surface energy of 8 endings of 5 low-index faces that aren't polar, each in its smallest cell, at chemical potentials midway between those of the film's equilibria with its two neighbouring solids. In rev-vdW-DF2's tests of this slab with Cl, CO and an adatom, a finer k-mesh than the energies' moved an energy of adsorption by up to 0.02 eV (0.9%), a wider cell (where the site was the same) by 0.02 eV (0.9%), and more held layers by 0.02 eV (1.2%), where the percentages are of those energies' mean size.", "method": "Plane-wave PAW DFT. rev-vdW-DF2 made the structures and vibrations, from starts that learned potentials proposed, and r²SCAN+rVV10, optB88-vdW and RPBE are single points on those structures. optB88-vdW is close kin to rev-vdW-DF2, so their agreement shows little, and RPBE has no dispersion, so it binds large fragments too weakly. A star marks what is adsorbed. Each fragment is alone in its cell on a clean face, where a film that grows is crowded and rough. Energies are electronic, with no zero-point energy unless they say so. The slab is Al48Ru36, with its lowest 48 atoms held, in a cell of 1.07 nm² by 25 Å, with a dipole correction. Its k-mesh is 2×2 shifted for structures and 3×3 for energies, which are extrapolated from a Gaussian smearing of 0.2 eV. Each energy had a search for lower electronic states. rev-vdW-DF2's also tested for a magnet, and the other methods have spin only where it found one. Free molecules and solids were relaxed in rev-vdW-DF2 too, in cells and meshes of their own, and each method has one cutoff for them and the slab. Atoms count as bonded within 1.22 times the sum of their covalent radii plus 0.1 Å, and hollows of different stacking aren't told apart. Wavenumbers are with the slab held still, so by the reduced mass the stretch of a bond to one of its atoms is too low, by up to about half where that atom is much the lighter.", "search": "The learned potential PET-MAD relaxed 112 starts, which were made by docking it at random sites. It then tried 96 changes to the lowest. Another learned potential relaxed 144 more starts. DFT relaxed 2 of the proposed structures.", "known_errors": ["Against 9 binding energies of H, O and small molecules on Ru, Rh and Ir, derived from measurements, the mean absolute error was 0.33 eV (29% of the mean size) in rev-vdW-DF2, 0.49 (43%) in r²SCAN+rVV10, 0.33 (29%) in optB88-vdW and 0.29 (25%) in RPBE. In rev-vdW-DF2, all of them were too strong. RPBE's error is mostly that of NH₃ and two alkanes, which it binds too weakly or not at all. In rev-vdW-DF2, 7 differences between them of over 0.2 eV (0.61 on average) were 25% off, and 100% had the right sign. So rev-vdW-DF2 missed our pass mark (0.2 eV and 25%, with differences under 50% off and 85% right in sign). Trends between faces are barely tested. No measured case had a halogen, a precursor or a large ligand, or was on Mo or a compound.", "In all 26 whole reactions that were checked against tabulated enthalpies (of metal halides, carbonyls and RuO₄), all four methods put the way from the gaseous precursor to the film too far uphill, by a mean 1.6 to 1.9 eV a molecule (47% to 57% of the mean size). Their spread doesn't show this error, and how it's shared among the steps is unknown.", "A random 75 early fragments were searched again, about three times as hard and from another seed. In rev-vdW-DF2 that found a state over 0.1 eV lower (3% of a mean formation energy) in 6 of them, by at most 0.8 eV. The larger ones among them had had about 50 to 65 starts on PET-MAD, where later ones have 112."], "first_starts_that_became_something_else_on_PET-MAD": {"Al(N(CH3)2)F* + N(CH3)2*": 1}, "adsorption_energy_eV": {"reaction": "Al(N(CH3)2)2F(g) → Al(N(CH3)2)2F*", "rev-vdW-DF2": -3.42, "r²SCAN+rVV10": -3.71, "optB88-vdW": -3.48, "RPBE": -1.93, "range": "1.78 eV, 57% of their mean size (0.29 eV without RPBE)", "signs": "agree"}, "formation_energy_eV": {"reaction": "Al(solid) + 4 CH4(g) + 2 NH3(g) + HF(g) → Al(N(CH3)2)2F* + 5.5 H2(g)", "rev-vdW-DF2": -1.45, "r²SCAN+rVV10": -1.26, "optB88-vdW": -1.85, "RPBE": 1.05, "range": "2.90 eV, 207% of their mean size (0.59 eV without RPBE)", "signs": "differ, but only by RPBE's"}, "desorption": {"about": "Whole, by detailed balance with an ideal gas, assuming that every collision sticks with no barrier, on 15 sites a nm². It may react sooner. The adsorbate's atoms vibrate harmonically on a rigid slab, with imaginary modes and those under 50 cm⁻¹ raised to that, which understates the entropy of what is loosely bound.", "°C": [200, 300, 400], "rev-vdW-DF2_zero_point_change_on_adsorbing_eV": 0.05, "free_energy_of_adsorption_at_10_Pa_eV": {"rev-vdW-DF2": [-1.8, -1.47, -1.15], "r²SCAN+rVV10": [-2.09, -1.76, -1.44], "optB88-vdW": [-1.87, -1.54, -1.21], "RPBE": [-0.32, 0.01, 0.34]}, "log10_rate_constant_per_s": {"rev-vdW-DF2": [-15.4, -9.2, -4.8], "r²SCAN+rVV10": [-18.4, -11.7, -7.0], "optB88-vdW": [-16.0, -9.7, -5.3], "RPBE": [0.5, 3.9, 6.3], "range": [18.9, 15.6, 13.3], "range_without_RPBE": [3.0, 2.5, 2.2]}}, "in_rev-vdW-DF2": {"bonded": "Al to 4 Al and 1 Ru; N to 1 Al (×2); F to 1 Al", "bonds_to_the_slab_Å": {"Al1–Ru(s)": [2.5], "Al1–Al(s)": [2.59, 2.67, 2.67, 2.96], "N6–Al(s)": [2.13], "N15–Al(s)": [2.13], "F20–Al(s)": [1.9]}, "own_bonds_Å": {"Al1–N6": 1.94, "C2–N6": 1.47, "N6–C7": 1.48, "Al1–N15": 1.94, "C11–N15": 1.48, "N15–C16": 1.47, "Al1–F20": 1.83}, "bader_charge_e": -0.54, "bader_charges_e": {"Al1": 2.23, "C2": 0.3, "N6": -1.48, "C7": 0.3, "C11": 0.3, "N15": -1.48, "C16": 0.3, "F20": -0.95}, "work_function_eV": {"clean": 3.36, "with_it": 2.75}, "d_band_centre_of_the_bonded_atoms_when_clean_eV": -1.24, "largest_move_of_a_slab_atom_Å": 0.37, "wavenumbers_cm-1": "85 94 109 126 149 158 187 200 207 219 250 252 260 267 271 302 316 356 376 413 431 500 513 568 902 904 1026 1027 1077 1078 1101 1102 1135 1135 1211 1211 1382 1383 1406 1410 1412 1416 1433 1436 1436 1439 1449 1452 2865 2872 2882 2885 2918 2922 2930 2932 2959 2961 3024 3026", "poses_and_their_eV_above_it_on_the_structures_mesh": [["Al to 4 Al and 1 Ru; N to 1 Al (×2); F to 1 Al", 0.0], ["Al to 4 Al and 1 Ru; N to 1 Al (×2)", 0.32]], "structure_Å": "Al1 0.00 0.00 1.61; C2 1.22 2.30 2.92; H3 2.11 1.94 2.39; H4 1.26 3.40 2.93; H5 1.27 1.95 3.97; N6 -0.01 1.82 2.27; C7 -1.17 2.29 3.06; H8 -2.11 1.96 2.60; H9 -1.16 3.40 3.10; H10 -1.13 1.91 4.10; C11 -0.20 -2.56 3.06; H12 -1.19 -2.62 2.60; H13 0.23 -3.58 3.10; H14 -0.31 -2.20 4.10; N15 0.69 -1.68 2.28; C16 2.01 -1.65 2.92; H17 1.93 -1.31 3.97; H18 2.70 -0.98 2.39; H19 2.47 -2.66 2.92; F20 -1.77 -0.35 1.96; Ru(s) 0.21 0.04 -0.89; Al(s) -0.17 2.27 0.20; Al(s) 2.42 0.48 -0.03; Al(s) -2.05 -0.41 0.08; Al(s) 0.71 -2.16 0.20"}, "run_times": ["a search for a fragment's poses with the learned potential PET-MAD (104 atoms): 618 s on 16 vCPUs (Intel Xeon).", "relaxations with a learned potential, and not DFT (104 atoms): 24 s on one shared H100.", "rev-vdW-DF2 relaxation of a slab, 3 runs (84 to 104 atoms): 28 to 158 s each on 16 vCPUs (AMD EPYC, Intel Xeon).", "rev-vdW-DF2 single point on a slab, with a search for lower electronic states, 3 runs (84 to 104 atoms): 19 to 344 s each on 16 vCPUs (AMD EPYC, Intel Xeon).", "r²SCAN+rVV10 single point on a slab, with a search for lower electronic states, 2 runs (84 to 104 atoms): 89 to 120 s each on 16 vCPUs (AMD EPYC).", "optB88-vdW single point on a slab, with a search for lower electronic states, 2 runs (84 to 104 atoms): 42 to 134 s each on 16 vCPUs (AMD EPYC, Intel Xeon).", "RPBE single point on a slab, with a search for lower electronic states, 2 runs (84 to 104 atoms): 21 to 36 s each on 16 vCPUs (AMD EPYC).", "rev-vdW-DF2 force constants of an adsorbate by finite differences in the DFT code, 4 runs (104 atoms): 362 to 669 s each on 16 vCPUs (AMD EPYC, Intel Xeon)."]}